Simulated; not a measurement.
{"material": "amorphous Ga₂Zr₂O₇ on GaN", "family": "amorphous insulators on GaN and silicon carbide", "design": {"channel": "GaN", "host": "Zr", "guest": "Ga", "share": 0.5, "nitrogen": 0}, "what": "one periodic stack of amorphous Ga₂Zr₂O₇ and GaN(0001), with two interfaces", "formula": "Ga140Zr20H18N120O79", "method": "Quenched from the melt with the learned potential PET-MAD, and partly relaxed in r²SCAN with the channel's inner planes held. The barriers use this stack's line-up, HSE06 edges for the channel, and dielectric-dependent PBE0 edges for the vibrating glass. The channel is two mirrored halves, whose backs are capped with hydrogen and face each other across a gap.", "check_against_measurements": {"summary": "Barriers for holes were compared with 18 photoemission values from three groups, mostly of simple oxides on GaN. A change of insulator within one group's values was 0.63 eV off, against 1.03 eV for predicting no change, but among the metal oxides alone it was hardly better than predicting no change. Barriers for electrons failed the same check (1.6 eV off, no better than no change), and oxynitrides, the interface's own dipole and the other properties are unchecked.", "properties": {"barrier for holes": {"bar": "missed, with an error in a change of 0.63 eV, where 0.5 was allowed and predicting no change gives 1.03", "least_change_taken_as_resolved": "0.65 eV"}}, "failed": {"barrier for electrons": "an error in a change of 1.63 eV, against a bar of 0.50 and 1.60 for predicting no change"}}, "known_limit": "Against 12 measured cases on GaN and SiC, ten of this method's conduction edges were within about 0.8 eV, as often high as low. MgO's was about 3 eV too low, and that of an oxide of Al and Ti 1.5 eV too high. So a change in the barrier for electrons between insulators was no better than predicting none.", "caveats": ["By our own rule, a cell is partly crystallised if its cations' strongest Bragg peak is over half a perfect crystal's. Glassy ones have 0.15 to 0.4 of it, and some lie between.", "The hybrid's gaps of these glasses can miss those of real films by about 2 eV either way. Silica's is 9.9 eV against a measured 8.9 (Afanas'ev and Stesmans, 2000), and MgO's barriers on GaN are 2.3 eV for holes and 0.1 for electrons, against a measured 1.2 and 2.8 (Supardan and colleagues, 2019)."], "against_photoemission": "This very pair wasn't compared. In the check's Ga₂O₃ on GaN, the insulator's conduction edge over the channel's valence edge is 0.38 eV below one group's measured value, and the barrier for holes is within 0.1 eV of one group's measured value. In the check's ZrO₂ on GaN, the insulator's conduction edge over the channel's valence edge is 0.32 eV below one group's measured value, and the barrier for holes is 0.75 eV above one group's measured value. This design may miss by another amount.", "quench_ps": 13.8, "partly_crystallised": false, "strongest_bragg_peak_of_the_cations": 0.22, "barriers_ev": {"electrons": 1.45, "holes": 1.048}, "r2scan_gap_at_one_k_point_ev": 2.265, "largest_force_left_ev_angstrom": 0.076, "structure_from_learned_potential": {"lattice_angstrom": [[9.567, 5.524, 0.0], [-9.567, 5.524, 0.0], [0.0, 0.0, 46.345]], "sites_fractional": [["Ga", 0.0027, 0.5028, 0.6065], ["Ga", 0.1674, 0.8348, 0.604], ["Ga", 0.004, 0.0055, 0.606], ["Ga", 0.1731, 0.3403, 0.6034], ["Ga", 0.3347, 0.6699, 0.6028], ["Ga", 0.3362, 0.1704, 0.6037], ["Ga", 0.5053, 0.5071, 0.6062], ["Ga", 0.671, 0.8379, 0.6047], ["Ga", 0.5017, 0.0025, 0.6044], ["Ga", 0.6706, 0.3408, 0.6053], ["Ga", 0.8388, 0.673, 0.6074], ["Ga", 0.8394, 0.1722, 0.6048], ["N", 0.1666, 0.6683, 0.5906], ["N", 0.3349, 0.0027, 0.5909], ["N", 0.1697, 0.1706, 0.5914], ["N", 0.3402, 0.5052, 0.5908], ["N", 0.5042, 0.8384, 0.591], ["N", 0.5027, 0.339, 0.5915], ["N", 0.6723, 0.6709, 0.592], ["N", 0.8387, 0.0053, 0.591], ["N", 0.6698, 0.1716, 0.5926], ["N", 0.8365, 0.5058, 0.5923], ["N", 0.0014, 0.8379, 0.5921], ["N", 0.0048, 0.3377, 0.5908], ["Ga", 0.1659, 0.6662, 0.549], ["Ga", 0.3334, 0.0001, 0.549], ["Ga", 0.1664, 0.1666, 0.5492], ["Ga", 0.3348, 0.5005, 0.5489], ["Ga", 0.501, 0.8342, 0.549], ["Ga", 0.5006, 0.3346, 0.5494], ["Ga", 0.6677, 0.667, 0.5498], ["Ga", 0.8344, 0.0008, 0.5493], ["Ga", 0.6673, 0.1675, 0.5497], ["Ga", 0.8342, 0.5013, 0.55], ["Ga", 0.9994, 0.8336, 0.5497], ["Ga", 0.0005, 0.3342, 0.5492], ["N", 0.0, 0.5, 0.5356], ["N", 0.1667, 0.8333, 0.5356], ["N", 0.0, 0.0, 0.5356], ["N", 0.1667, 0.3333, 0.5356], ["N", 0.3333, 0.6667, 0.5356], ["N", 0.3333, 0.1667, 0.5356], ["N", 0.5, 0.5, 0.5356], ["N", 0.6667, 0.8333, 0.5356], ["N", 0.5, 0.0, 0.5356], ["N", 0.6667, 0.3333, 0.5356], ["N", 0.8333, 0.6667, 0.5356], ["N", 0.8333, 0.1667, 0.5356], ["Ga", 0.0, 0.5, 0.4933], ["Ga", 0.1667, 0.8333, 0.4933], ["Ga", 0.0, 0.0, 0.4933], ["Ga", 0.1667, 0.3333, 0.4933], ["Ga", 0.3333, 0.6667, 0.4933], ["Ga", 0.3333, 0.1667, 0.4933], ["Ga", 0.5, 0.5, 0.4933], ["Ga", 0.6667, 0.8333, 0.4933], ["Ga", 0.5, 0.0, 0.4933], ["Ga", 0.6667, 0.3333, 0.4933], ["Ga", 0.8333, 0.6667, 0.4933], ["Ga", 0.8333, 0.1667, 0.4933], ["N", 0.1667, 0.6667, 0.4795], ["N", 0.3333, 1.0, 0.4795], ["N", 0.1667, 0.1667, 0.4795], ["N", 0.3333, 0.5, 0.4795], ["N", 0.5, 0.8333, 0.4795], ["N", 0.5, 0.3333, 0.4795], ["N", 0.6667, 0.6667, 0.4795], ["N", 0.8333, 1.0, 0.4795], ["N", 0.6667, 0.1667, 0.4795], ["N", 0.8333, 0.5, 0.4795], ["N", 0.0, 0.8333, 0.4795], ["N", 1.0, 0.3333, 0.4795], ["Ga", 0.1667, 0.6667, 0.4373], ["Ga", 0.3333, 1.0, 0.4373], ["Ga", 0.1667, 0.1667, 0.4373], ["Ga", 0.3333, 0.5, 0.4373], ["Ga", 0.5, 0.8333, 0.4373], ["Ga", 0.5, 0.3333, 0.4373], ["Ga", 0.6667, 0.6667, 0.4373], ["Ga", 0.8333, 1.0, 0.4373], ["Ga", 0.6667, 0.1667, 0.4373], ["Ga", 0.8333, 0.5, 0.4373], ["Ga", 0.0, 0.8333, 0.4373], ["Ga", 1.0, 0.3333, 0.4373], ["N", 0.0, 0.5, 0.4235], ["N", 0.1667, 0.8333, 0.4235], ["N", 0.0, 0.0, 0.4235], ["N", 0.1667, 0.3333, 0.4235], ["N", 0.3333, 0.6667, 0.4235], ["N", 0.3333, 0.1667, 0.4235], ["N", 0.5, 0.5, 0.4235], ["N", 0.6667, 0.8333, 0.4235], ["N", 0.5, 0.0, 0.4235], ["N", 0.6667, 0.3333, 0.4235], ["N", 0.8333, 0.6667, 0.4235], ["N", 0.8333, 0.1667, 0.4235], ["Ga", 0.0, 0.5, 0.3812], ["Ga", 0.1667, 0.8333, 0.3812], ["Ga", 0.0, 0.0, 0.3812], ["Ga", 0.1667, 0.3333, 0.3812], ["Ga", 0.3333, 0.6667, 0.3812], ["Ga", 0.3333, 0.1667, 0.3812], ["Ga", 0.5, 0.5, 0.3812], ["Ga", 0.6667, 0.8333, 0.3812], ["Ga", 0.5, 0.0, 0.3812], ["Ga", 0.6667, 0.3333, 0.3812], ["Ga", 0.8333, 0.6667, 0.3812], ["Ga", 0.8333, 0.1667, 0.3812], ["N", 0.1667, 0.6667, 0.3674], ["N", 0.3333, 1.0, 0.3674], ["N", 0.1667, 0.1667, 0.3674], ["N", 0.3333, 0.5, 0.3674], ["N", 0.5, 0.8333, 0.3674], ["N", 0.5, 0.3333, 0.3674], ["N", 0.6667, 0.6667, 0.3674], ["N", 0.8333, 1.0, 0.3674], ["N", 0.6667, 0.1667, 0.3674], ["N", 0.8333, 0.5, 0.3674], ["N", 0.0, 0.8333, 0.3674], ["N", 1.0, 0.3333, 0.3674], ["H", 0.3333, 1.0, 0.3454], ["H", 0.1667, 0.1667, 0.3454], ["H", 0.3333, 0.5, 0.3454], ["H", 0.5, 0.8333, 0.3454], ["H", 0.6667, 0.6667, 0.3454], ["H", 0.6667, 0.1667, 0.3454], ["H", 0.8333, 0.5, 0.3454], ["H", 0.0, 0.8333, 0.3454], ["H", 1.0, 0.3333, 0.3454], ["Ga", 0.9955, 0.4955, 0.0013], ["Ga", 0.1623, 0.8279, 0.9997], ["Ga", 0.9932, 0.9987, 0.0013], ["Ga", 0.1627, 0.3308, 0.9992], ["Ga", 0.3306, 0.6635, 0.0022], ["Ga", 0.3281, 0.1609, 0.9976], ["Ga", 0.4962, 0.4965, 0.9996], ["Ga", 0.6636, 0.8312, 0.0003], ["Ga", 0.4974, 0.9964, 0.0003], ["Ga", 0.664, 0.3278, 1.0], ["Ga", 0.8297, 0.6616, 0.001], ["Ga", 0.8289, 0.1632, 0.9996], ["N", 0.1622, 0.6635, 0.0147], ["N", 0.3291, 0.9964, 0.0128], ["N", 0.164, 0.1631, 0.0134], ["N", 0.3314, 0.4967, 0.0143], ["N", 0.4984, 0.8315, 0.0145], ["N", 0.4957, 0.3281, 0.0126], ["N", 0.6631, 0.6633, 0.0133], ["N", 0.8274, 0.9973, 0.0148], ["N", 0.6625, 0.1625, 0.0143], ["N", 0.8282, 0.4958, 0.0144], ["N", 0.9965, 0.8305, 0.0137], ["N", 0.9962, 0.329, 0.0138], ["Ga", 0.1661, 0.6666, 0.0563], ["Ga", 0.3329, 0.0, 0.0554], ["Ga", 0.167, 0.1666, 0.0555], ["Ga", 0.3332, 0.4992, 0.056], ["Ga", 0.5003, 0.8337, 0.0563], ["Ga", 0.4993, 0.3323, 0.0552], ["Ga", 0.666, 0.6663, 0.0558], ["Ga", 0.8325, 0.9999, 0.0563], ["Ga", 0.6665, 0.1662, 0.056], ["Ga", 0.8326, 0.4993, 0.0563], ["Ga", 0.9999, 0.8331, 0.0559], ["Ga", 0.9997, 0.3324, 0.0558], ["N", 0.0, 0.5, 0.0699], ["N", 0.1667, 0.8333, 0.0699], ["N", 0.0, 0.0, 0.0699], ["N", 0.1667, 0.3333, 0.0699], ["N", 0.3333, 0.6667, 0.0699], ["N", 0.3333, 0.1667, 0.0699], ["N", 0.5, 0.5, 0.0699], ["N", 0.6667, 0.8333, 0.0699], ["N", 0.5, 0.0, 0.0699], ["N", 0.6667, 0.3333, 0.0699], ["N", 0.8333, 0.6667, 0.0699], ["N", 0.8333, 0.1667, 0.0699], ["Ga", 0.0, 0.5, 0.1121], ["Ga", 0.1667, 0.8333, 0.1121], ["Ga", 0.0, 0.0, 0.1121], ["Ga", 0.1667, 0.3333, 0.1121], ["Ga", 0.3333, 0.6667, 0.1121], ["Ga", 0.3333, 0.1667, 0.1121], ["Ga", 0.5, 0.5, 0.1121], ["Ga", 0.6667, 0.8333, 0.1121], ["Ga", 0.5, 0.0, 0.1121], ["Ga", 0.6667, 0.3333, 0.1121], ["Ga", 0.8333, 0.6667, 0.1121], ["Ga", 0.8333, 0.1667, 0.1121], ["N", 0.1667, 0.6667, 0.1259], ["N", 0.3333, 1.0, 0.1259], ["N", 0.1667, 0.1667, 0.1259], ["N", 0.3333, 0.5, 0.1259], ["N", 0.5, 0.8333, 0.1259], ["N", 0.5, 0.3333, 0.1259], ["N", 0.6667, 0.6667, 0.1259], ["N", 0.8333, 1.0, 0.1259], ["N", 0.6667, 0.1667, 0.1259], ["N", 0.8333, 0.5, 0.1259], ["N", 0.0, 0.8333, 0.1259], ["N", 1.0, 0.3333, 0.1259], ["Ga", 0.1667, 0.6667, 0.1681], ["Ga", 0.3333, 1.0, 0.1681], ["Ga", 0.1667, 0.1667, 0.1681], ["Ga", 0.3333, 0.5, 0.1681], ["Ga", 0.5, 0.8333, 0.1681], ["Ga", 0.5, 0.3333, 0.1681], ["Ga", 0.6667, 0.6667, 0.1681], ["Ga", 0.8333, 1.0, 0.1681], ["Ga", 0.6667, 0.1667, 0.1681], ["Ga", 0.8333, 0.5, 0.1681], ["Ga", 0.0, 0.8333, 0.1681], ["Ga", 1.0, 0.3333, 0.1681], ["N", 0.0, 0.5, 0.1819], ["N", 0.1667, 0.8333, 0.1819], ["N", 0.0, 0.0, 0.1819], ["N", 0.1667, 0.3333, 0.1819], ["N", 0.3333, 0.6667, 0.1819], ["N", 0.3333, 0.1667, 0.1819], ["N", 0.5, 0.5, 0.1819], ["N", 0.6667, 0.8333, 0.1819], ["N", 0.5, 0.0, 0.1819], ["N", 0.6667, 0.3333, 0.1819], ["N", 0.8333, 0.6667, 0.1819], ["N", 0.8333, 0.1667, 0.1819], ["Ga", 0.0, 0.5, 0.2242], ["Ga", 0.1667, 0.8333, 0.2242], ["Ga", 0.0, 0.0, 0.2242], ["Ga", 0.1667, 0.3333, 0.2242], ["Ga", 0.3333, 0.6667, 0.2242], ["Ga", 0.3333, 0.1667, 0.2242], ["Ga", 0.5, 0.5, 0.2242], ["Ga", 0.6667, 0.8333, 0.2242], ["Ga", 0.5, 0.0, 0.2242], ["Ga", 0.6667, 0.3333, 0.2242], ["Ga", 0.8333, 0.6667, 0.2242], ["Ga", 0.8333, 0.1667, 0.2242], ["N", 0.1667, 0.6667, 0.238], ["N", 0.3333, 1.0, 0.238], ["N", 0.1667, 0.1667, 0.238], ["N", 0.3333, 0.5, 0.238], ["N", 0.5, 0.8333, 0.238], ["N", 0.5, 0.3333, 0.238], ["N", 0.6667, 0.6667, 0.238], ["N", 0.8333, 1.0, 0.238], ["N", 0.6667, 0.1667, 0.238], ["N", 0.8333, 0.5, 0.238], ["N", 0.0, 0.8333, 0.238], ["N", 1.0, 0.3333, 0.238], ["H", 0.3333, 1.0, 0.26], ["H", 0.1667, 0.1667, 0.26], ["H", 0.3333, 0.5, 0.26], ["H", 0.5, 0.8333, 0.26], ["H", 0.6667, 0.6667, 0.26], ["H", 0.6667, 0.1667, 0.26], ["H", 0.8333, 0.5, 0.26], ["H", 0.0, 0.8333, 0.26], ["H", 1.0, 0.3333, 0.26], ["Ga", 0.2149, 0.559, 0.833], ["O", 0.9985, 0.1423, 0.7464], ["Zr", 0.9522, 0.4597, 0.8804], ["Zr", 0.1946, 0.6761, 0.7187], ["O", 0.5042, 0.154, 0.6982], ["O", 0.2447, 0.8613, 0.694], ["Ga", 0.6778, 0.5215, 0.663], ["Ga", 0.8278, 0.4832, 0.9403], ["Ga", 0.1962, 0.2004, 0.76], ["O", 0.4948, 0.9836, 0.7363], ["O", 0.8097, 0.5057, 0.8594], ["O", 0.9249, 0.0732, 0.9004], ["O", 0.6679, 0.4872, 0.7014], ["O", 0.8447, 0.671, 0.6483], ["O", 0.9937, 0.4812, 0.6452], ["O", 0.8201, 0.8142, 0.9173], ["Zr", 0.9289, 0.6632, 0.8275], ["O", 0.8938, 0.8899, 0.6961], ["O", 0.3859, 0.7481, 0.6919], ["O", 0.4939, 0.4879, 0.9591], ["O", 0.1667, 0.8246, 0.6437], ["O", 0.6442, 0.3447, 0.6456], ["O", 0.3401, 0.1749, 0.6444], ["O", 0.1603, 0.5043, 0.9007], ["O", 0.1427, 0.119, 0.8619], ["O", 0.0348, 0.5077, 0.7403], ["Zr", 0.5377, 0.8137, 0.727], ["O", 0.4961, 0.4265, 0.8155], ["Ga", 0.3238, 0.3289, 0.9453], ["O", 0.2133, 0.8278, 0.7488], ["O", 0.0212, 0.0178, 0.6466], ["Zr", 0.3161, 0.0225, 0.7275], ["O", 0.481, 0.6891, 0.9182], ["Zr", 0.382, 0.5681, 0.8837], ["O", 0.6505, 0.1045, 0.8601], ["Zr", 0.3298, 0.2761, 0.8313], ["Ga", 0.7823, 0.1351, 0.887], ["O", 0.5227, 0.5327, 0.6466], ["Ga", 0.4985, 0.1762, 0.6598], ["O", 0.2081, 0.5157, 0.7967], ["Zr", 0.3004, 0.9868, 0.9251], ["O", 0.7104, 0.8632, 0.7488], ["O", 0.2111, 0.2223, 0.7982], ["Ga", 0.0868, 0.8297, 0.7746], ["O", 0.4981, 0.9968, 0.9599], ["Ga", 0.96, 0.9247, 0.8899], ["O", 0.9496, 0.9686, 0.9624], ["O", 0.1426, 0.8251, 0.9592], ["O", 0.1069, 0.8512, 0.8137], ["Ga", 0.3215, 0.5316, 0.7688], ["O", 0.3284, 0.6843, 0.9632], ["O", 0.0206, 0.2127, 0.6882], ["Ga", 0.6212, 0.54, 0.7898], ["Ga", 0.6595, 0.1602, 0.9383], ["Ga", 0.6465, 0.4673, 0.8777], ["O", 0.9819, 0.8318, 0.8597], ["Ga", 0.644, 0.1232, 0.7152], ["O", 0.7995, 0.2963, 0.9093], ["Zr", 0.1638, 0.6251, 0.9346], ["O", 0.9936, 0.5081, 0.9618], ["O", 0.962, 0.6157, 0.7848], ["O", 0.3495, 0.3629, 0.6911], ["O", 0.0972, 0.9468, 0.9163], ["O", 0.8168, 0.2657, 0.7231], ["Ga", 0.9784, 0.8306, 0.9456], ["Zr", 0.5017, 0.4382, 0.7269], ["Zr", 0.9062, 0.9323, 0.7387], ["O", 0.4989, 0.5546, 0.7635], ["O", 0.6921, 0.4934, 0.9168], ["Zr", 0.8272, 0.0037, 0.6689], ["O", 0.3485, 0.6822, 0.7458], ["Zr", 0.4829, 0.1173, 0.8671], ["O", 0.4994, 0.1275, 0.9124], ["O", 0.0601, 0.5702, 0.8446], ["O", 0.6965, 0.8645, 0.6433], ["Zr", 0.1171, 0.2577, 0.8842], ["O", 0.3019, 0.3568, 0.9068], ["O", 0.3674, 0.6798, 0.8536], ["O", 0.1748, 0.0362, 0.6965], ["O", 0.1773, 0.3378, 0.9604], ["O", 0.8301, 0.6548, 0.9599], ["O", 0.1909, 0.3557, 0.6439], ["O", 0.5774, 0.5871, 0.8836], ["O", 0.7677, 0.6622, 0.8112], ["Zr", 0.1966, 0.1925, 0.6713], ["O", 0.913, 0.7623, 0.7519], ["Zr", 0.6364, 0.6396, 0.9288], ["O", 0.6726, 0.466, 0.7578], ["Ga", 0.1721, 0.9654, 0.8479], ["O", 0.37, 0.2273, 0.7408], ["O", 0.9813, 0.5964, 0.9131], ["Zr", 0.3709, 0.5565, 0.6746], ["O", 0.1328, 0.0044, 0.7548], ["O", 0.6497, 0.8237, 0.9596], ["O", 0.3203, 0.8153, 0.9196], ["O", 0.284, 0.9684, 0.88], ["O", 0.8674, 0.1797, 0.6444], ["Ga", 0.8123, 0.9899, 0.9401], ["Ga", 0.028, 0.3528, 0.6602], ["O", 0.3489, 0.0974, 0.8318], ["Zr", 0.0376, 0.8251, 0.6773], ["O", 0.6681, 0.0013, 0.9172], ["Ga", 0.3357, 0.8331, 0.6609], ["O", 0.6812, 0.9878, 0.698], ["O", 0.3232, 0.1637, 0.9568], ["O", 0.9925, 0.6717, 0.7055], ["O", 0.1621, 0.4864, 0.6934], ["O", 0.9553, 0.2801, 0.8687], ["O", 0.4988, 0.3049, 0.8663], ["O", 0.2459, 0.4005, 0.8531], ["O", 0.4782, 0.0056, 0.645], ["O", 0.8074, 0.1376, 0.9605], ["Ga", 0.4884, 0.8364, 0.9402], ["O", 0.2259, 0.3766, 0.7446], ["Zr", 0.8758, 0.563, 0.745], ["Zr", 0.0241, 0.3227, 0.7265], ["O", 0.3403, 0.6799, 0.6421], ["O", 0.6934, 0.3219, 0.9607], ["O", 0.5131, 0.6229, 0.7069]]}, "structure_after_r2scan": {"lattice_angstrom": [[9.567, 5.524, 0.0], [-9.567, 5.524, 0.0], [0.0, 0.0, 46.345]], "sites_fractional": [["Ga", 0.0023, 0.5009, 0.6066], ["Ga", 0.1669, 0.8331, 0.6042], ["Ga", 0.0035, 0.0037, 0.6062], ["Ga", 0.1726, 0.3387, 0.6036], ["Ga", 0.3342, 0.6681, 0.603], ["Ga", 0.3358, 0.1689, 0.6039], ["Ga", 0.5046, 0.5055, 0.6062], ["Ga", 0.6708, 0.8363, 0.6048], ["Ga", 0.5009, 0.0005, 0.6046], ["Ga", 0.67, 0.3386, 0.6053], ["Ga", 0.8383, 0.6712, 0.6075], ["Ga", 0.8391, 0.1702, 0.605], ["N", 0.1663, 0.6668, 0.5907], ["N", 0.3345, 0.0014, 0.591], ["N", 0.1694, 0.1691, 0.5915], ["N", 0.3397, 0.5037, 0.5909], ["N", 0.5039, 0.8369, 0.5911], ["N", 0.5023, 0.3375, 0.5915], ["N", 0.672, 0.6694, 0.592], ["N", 0.8386, 0.0039, 0.5911], ["N", 0.6693, 0.1697, 0.5927], ["N", 0.8362, 0.504, 0.5924], ["N", 0.001, 0.8362, 0.5922], ["N", 0.0045, 0.3361, 0.5909], ["Ga", 0.1658, 0.6661, 0.5491], ["Ga", 0.3333, 0.9999, 0.5491], ["Ga", 0.1664, 0.1665, 0.5493], ["Ga", 0.3347, 0.5004, 0.549], ["Ga", 0.501, 0.8341, 0.5491], ["Ga", 0.5005, 0.3345, 0.5494], ["Ga", 0.6678, 0.6669, 0.5499], ["Ga", 0.8344, 0.0007, 0.5494], ["Ga", 0.6673, 0.1673, 0.5497], ["Ga", 0.8342, 0.5012, 0.55], ["Ga", 0.9993, 0.8334, 0.5498], ["Ga", 0.0005, 0.334, 0.5493], ["N", 0.0, 0.5, 0.5356], ["N", 0.1667, 0.8333, 0.5356], ["N", 0.0, 0.0, 0.5356], ["N", 0.1667, 0.3333, 0.5356], ["N", 0.3333, 0.6667, 0.5356], ["N", 0.3333, 0.1667, 0.5356], ["N", 0.5, 0.5, 0.5356], ["N", 0.6667, 0.8333, 0.5356], ["N", 0.5, 0.0, 0.5356], ["N", 0.6667, 0.3333, 0.5356], ["N", 0.8333, 0.6667, 0.5356], ["N", 0.8333, 0.1667, 0.5356], ["Ga", 0.0, 0.5, 0.4933], ["Ga", 0.1667, 0.8333, 0.4933], ["Ga", 0.0, 0.0, 0.4933], ["Ga", 0.1667, 0.3333, 0.4933], ["Ga", 0.3333, 0.6667, 0.4933], ["Ga", 0.3333, 0.1667, 0.4933], ["Ga", 0.5, 0.5, 0.4933], ["Ga", 0.6667, 0.8333, 0.4933], ["Ga", 0.5, 0.0, 0.4933], ["Ga", 0.6667, 0.3333, 0.4933], ["Ga", 0.8333, 0.6667, 0.4933], ["Ga", 0.8333, 0.1667, 0.4933], ["N", 0.1667, 0.6667, 0.4795], ["N", 0.3333, 1.0, 0.4795], ["N", 0.1667, 0.1667, 0.4795], ["N", 0.3333, 0.5, 0.4795], ["N", 0.5, 0.8333, 0.4795], ["N", 0.5, 0.3333, 0.4795], ["N", 0.6667, 0.6667, 0.4795], ["N", 0.8333, 1.0, 0.4795], ["N", 0.6667, 0.1667, 0.4795], ["N", 0.8333, 0.5, 0.4795], ["N", 0.0, 0.8333, 0.4795], ["N", 1.0, 0.3333, 0.4795], ["Ga", 0.1667, 0.6667, 0.4373], ["Ga", 0.3333, 1.0, 0.4373], ["Ga", 0.1667, 0.1667, 0.4373], ["Ga", 0.3333, 0.5, 0.4373], ["Ga", 0.5, 0.8333, 0.4373], ["Ga", 0.5, 0.3333, 0.4373], ["Ga", 0.6667, 0.6667, 0.4373], ["Ga", 0.8333, 1.0, 0.4373], ["Ga", 0.6667, 0.1667, 0.4373], ["Ga", 0.8333, 0.5, 0.4373], ["Ga", 0.0, 0.8333, 0.4373], ["Ga", 1.0, 0.3333, 0.4373], ["N", 0.0, 0.5, 0.4235], ["N", 0.1667, 0.8333, 0.4235], ["N", 0.0, 0.0, 0.4235], ["N", 0.1667, 0.3333, 0.4235], ["N", 0.3333, 0.6667, 0.4235], ["N", 0.3333, 0.1667, 0.4235], ["N", 0.5, 0.5, 0.4235], ["N", 0.6667, 0.8333, 0.4235], ["N", 0.5, 0.0, 0.4235], ["N", 0.6667, 0.3333, 0.4235], ["N", 0.8333, 0.6667, 0.4235], ["N", 0.8333, 0.1667, 0.4235], ["Ga", 0.0, 0.5, 0.3812], ["Ga", 0.1667, 0.8333, 0.3812], ["Ga", 0.0, 0.0, 0.3812], ["Ga", 0.1667, 0.3333, 0.3812], ["Ga", 0.3333, 0.6667, 0.3812], ["Ga", 0.3333, 0.1667, 0.3812], ["Ga", 0.5, 0.5, 0.3812], ["Ga", 0.6667, 0.8333, 0.3812], ["Ga", 0.5, 0.0, 0.3812], ["Ga", 0.6667, 0.3333, 0.3812], ["Ga", 0.8333, 0.6667, 0.3812], ["Ga", 0.8333, 0.1667, 0.3812], ["N", 0.1667, 0.6667, 0.3674], ["N", 0.3333, 1.0, 0.3674], ["N", 0.1667, 0.1667, 0.3674], ["N", 0.3333, 0.5, 0.3674], ["N", 0.5, 0.8333, 0.3674], ["N", 0.5, 0.3333, 0.3674], ["N", 0.6667, 0.6667, 0.3674], ["N", 0.8333, 1.0, 0.3674], ["N", 0.6667, 0.1667, 0.3674], ["N", 0.8333, 0.5, 0.3674], ["N", 0.0, 0.8333, 0.3674], ["N", 1.0, 0.3333, 0.3674], ["H", 0.3333, 1.0, 0.3454], ["H", 0.1667, 0.1667, 0.3454], ["H", 0.3333, 0.5, 0.3454], ["H", 0.5, 0.8333, 0.3454], ["H", 0.6667, 0.6667, 0.3454], ["H", 0.6667, 0.1667, 0.3454], ["H", 0.8333, 0.5, 0.3454], ["H", 0.0, 0.8333, 0.3454], ["H", 1.0, 0.3333, 0.3454], ["Ga", 0.9975, 0.4972, 0.0018], ["Ga", 0.1634, 0.8296, 0.9999], ["Ga", 0.9937, 0.9996, 0.0016], ["Ga", 0.1641, 0.3321, 0.9991], ["Ga", 0.3313, 0.6642, 0.0024], ["Ga", 0.3289, 0.1615, 0.9977], ["Ga", 0.4971, 0.4968, 0.9997], ["Ga", 0.6638, 0.8311, 0.0003], ["Ga", 0.498, 0.9967, 0.0], ["Ga", 0.6655, 0.3283, 0.9997], ["Ga", 0.831, 0.6628, 0.0014], ["Ga", 0.8292, 0.1632, 0.9994], ["N", 0.1637, 0.6654, 0.0149], ["N", 0.3307, 0.9976, 0.0129], ["N", 0.1648, 0.1641, 0.0133], ["N", 0.3326, 0.4974, 0.0144], ["N", 0.4993, 0.8323, 0.0145], ["N", 0.4971, 0.3287, 0.0125], ["N", 0.6639, 0.6637, 0.0134], ["N", 0.8275, 0.9976, 0.0148], ["N", 0.6632, 0.1629, 0.0141], ["N", 0.8293, 0.4964, 0.0145], ["N", 0.9973, 0.8317, 0.0139], ["N", 0.9968, 0.3293, 0.0136], ["Ga", 0.1663, 0.6669, 0.0564], ["Ga", 0.3332, 0.0003, 0.0554], ["Ga", 0.1671, 0.1668, 0.0555], ["Ga", 0.3332, 0.4992, 0.0561], ["Ga", 0.5005, 0.8339, 0.0562], ["Ga", 0.4995, 0.3324, 0.0552], ["Ga", 0.666, 0.6663, 0.0558], ["Ga", 0.8323, 1.0, 0.0563], ["Ga", 0.6665, 0.1662, 0.0558], ["Ga", 0.8325, 0.4992, 0.0563], ["Ga", 1.0, 0.8333, 0.056], ["Ga", 0.9997, 0.3322, 0.0557], ["N", 0.0, 0.5, 0.0699], ["N", 0.1667, 0.8333, 0.0699], ["N", 0.0, 0.0, 0.0699], ["N", 0.1667, 0.3333, 0.0699], ["N", 0.3333, 0.6667, 0.0699], ["N", 0.3333, 0.1667, 0.0699], ["N", 0.5, 0.5, 0.0699], ["N", 0.6667, 0.8333, 0.0699], ["N", 0.5, 0.0, 0.0699], ["N", 0.6667, 0.3333, 0.0699], ["N", 0.8333, 0.6667, 0.0699], ["N", 0.8333, 0.1667, 0.0699], ["Ga", 0.0, 0.5, 0.1121], ["Ga", 0.1667, 0.8333, 0.1121], ["Ga", 0.0, 0.0, 0.1121], ["Ga", 0.1667, 0.3333, 0.1121], ["Ga", 0.3333, 0.6667, 0.1121], ["Ga", 0.3333, 0.1667, 0.1121], ["Ga", 0.5, 0.5, 0.1121], ["Ga", 0.6667, 0.8333, 0.1121], ["Ga", 0.5, 0.0, 0.1121], ["Ga", 0.6667, 0.3333, 0.1121], ["Ga", 0.8333, 0.6667, 0.1121], ["Ga", 0.8333, 0.1667, 0.1121], ["N", 0.1667, 0.6667, 0.1259], ["N", 0.3333, 1.0, 0.1259], ["N", 0.1667, 0.1667, 0.1259], ["N", 0.3333, 0.5, 0.1259], ["N", 0.5, 0.8333, 0.1259], ["N", 0.5, 0.3333, 0.1259], ["N", 0.6667, 0.6667, 0.1259], ["N", 0.8333, 1.0, 0.1259], ["N", 0.6667, 0.1667, 0.1259], ["N", 0.8333, 0.5, 0.1259], ["N", 0.0, 0.8333, 0.1259], ["N", 1.0, 0.3333, 0.1259], ["Ga", 0.1667, 0.6667, 0.1681], ["Ga", 0.3333, 1.0, 0.1681], ["Ga", 0.1667, 0.1667, 0.1681], ["Ga", 0.3333, 0.5, 0.1681], ["Ga", 0.5, 0.8333, 0.1681], ["Ga", 0.5, 0.3333, 0.1681], ["Ga", 0.6667, 0.6667, 0.1681], ["Ga", 0.8333, 1.0, 0.1681], ["Ga", 0.6667, 0.1667, 0.1681], ["Ga", 0.8333, 0.5, 0.1681], ["Ga", 0.0, 0.8333, 0.1681], ["Ga", 1.0, 0.3333, 0.1681], ["N", 0.0, 0.5, 0.1819], ["N", 0.1667, 0.8333, 0.1819], ["N", 0.0, 0.0, 0.1819], ["N", 0.1667, 0.3333, 0.1819], ["N", 0.3333, 0.6667, 0.1819], ["N", 0.3333, 0.1667, 0.1819], ["N", 0.5, 0.5, 0.1819], ["N", 0.6667, 0.8333, 0.1819], ["N", 0.5, 0.0, 0.1819], ["N", 0.6667, 0.3333, 0.1819], ["N", 0.8333, 0.6667, 0.1819], ["N", 0.8333, 0.1667, 0.1819], ["Ga", 0.0, 0.5, 0.2242], ["Ga", 0.1667, 0.8333, 0.2242], ["Ga", 0.0, 0.0, 0.2242], ["Ga", 0.1667, 0.3333, 0.2242], ["Ga", 0.3333, 0.6667, 0.2242], ["Ga", 0.3333, 0.1667, 0.2242], ["Ga", 0.5, 0.5, 0.2242], ["Ga", 0.6667, 0.8333, 0.2242], ["Ga", 0.5, 0.0, 0.2242], ["Ga", 0.6667, 0.3333, 0.2242], ["Ga", 0.8333, 0.6667, 0.2242], ["Ga", 0.8333, 0.1667, 0.2242], ["N", 0.1667, 0.6667, 0.238], ["N", 0.3333, 1.0, 0.238], ["N", 0.1667, 0.1667, 0.238], ["N", 0.3333, 0.5, 0.238], ["N", 0.5, 0.8333, 0.238], ["N", 0.5, 0.3333, 0.238], ["N", 0.6667, 0.6667, 0.238], ["N", 0.8333, 1.0, 0.238], ["N", 0.6667, 0.1667, 0.238], ["N", 0.8333, 0.5, 0.238], ["N", 0.0, 0.8333, 0.238], ["N", 1.0, 0.3333, 0.238], ["H", 0.3333, 1.0, 0.26], ["H", 0.1667, 0.1667, 0.26], ["H", 0.3333, 0.5, 0.26], ["H", 0.5, 0.8333, 0.26], ["H", 0.6667, 0.6667, 0.26], ["H", 0.6667, 0.1667, 0.26], ["H", 0.8333, 0.5, 0.26], ["H", 0.0, 0.8333, 0.26], ["H", 1.0, 0.3333, 0.26], ["Ga", 0.2147, 0.5534, 0.8333], ["O", 0.9983, 0.1369, 0.7468], ["Zr", 0.9505, 0.4511, 0.8805], ["Zr", 0.194, 0.6713, 0.7192], ["O", 0.5037, 0.1492, 0.6982], ["O", 0.2426, 0.8556, 0.6941], ["Ga", 0.6755, 0.5168, 0.6629], ["Ga", 0.8325, 0.4902, 0.9414], ["Ga", 0.196, 0.1954, 0.7601], ["O", 0.492, 0.9761, 0.7361], ["O", 0.8115, 0.5005, 0.8601], ["O", 0.9241, 0.0705, 0.9003], ["O", 0.664, 0.4811, 0.7011], ["O", 0.8431, 0.6672, 0.6485], ["O", 0.9958, 0.4792, 0.6453], ["O", 0.8214, 0.814, 0.9176], ["Zr", 0.9316, 0.6585, 0.8284], ["O", 0.894, 0.8863, 0.6964], ["O", 0.3831, 0.742, 0.6921], ["O", 0.4963, 0.4876, 0.9591], ["O", 0.1657, 0.8213, 0.6439], ["O", 0.6433, 0.3407, 0.6455], ["O", 0.3397, 0.1719, 0.6445], ["O", 0.1589, 0.4927, 0.9006], ["O", 0.141, 0.114, 0.8622], ["O", 0.0335, 0.5017, 0.7403], ["Zr", 0.5361, 0.8067, 0.7271], ["O", 0.4907, 0.4288, 0.8152], ["Ga", 0.3259, 0.3286, 0.9451], ["O", 0.2118, 0.8226, 0.749], ["O", 0.0205, 0.0136, 0.6467], ["Zr", 0.3153, 0.0173, 0.7278], ["O", 0.4769, 0.6821, 0.9184], ["Zr", 0.3842, 0.5614, 0.8834], ["O", 0.6467, 0.0943, 0.8596], ["Zr", 0.3297, 0.2727, 0.8314], ["Ga", 0.7802, 0.1264, 0.886], ["O", 0.5204, 0.528, 0.6465], ["Ga", 0.4974, 0.1725, 0.6599], ["O", 0.2098, 0.5131, 0.7969], ["Zr", 0.3, 0.9837, 0.9253], ["O", 0.7095, 0.8596, 0.7488], ["O", 0.2107, 0.2178, 0.7982], ["Ga", 0.0869, 0.8261, 0.7751], ["O", 0.4978, 0.9948, 0.9596], ["Ga", 0.9611, 0.9224, 0.8898], ["O", 0.95, 0.9704, 0.9627], ["O", 0.1452, 0.8316, 0.9598], ["O", 0.1069, 0.8482, 0.8141], ["Ga", 0.3221, 0.5263, 0.769], ["O", 0.329, 0.6817, 0.9635], ["O", 0.0187, 0.2067, 0.6883], ["Ga", 0.6215, 0.5366, 0.7899], ["Ga", 0.6615, 0.1598, 0.9377], ["Ga", 0.649, 0.4647, 0.8782], ["O", 0.9833, 0.8257, 0.8604], ["Ga", 0.6422, 0.1156, 0.7151], ["O", 0.7971, 0.2855, 0.9082], ["Zr", 0.1672, 0.6161, 0.9343], ["O", 0.9984, 0.5114, 0.9624], ["O", 0.9656, 0.6133, 0.7852], ["O", 0.3466, 0.3577, 0.6913], ["O", 0.0986, 0.9487, 0.9164], ["O", 0.8158, 0.2563, 0.723], ["Ga", 0.9817, 0.8349, 0.946], ["Zr", 0.5009, 0.4336, 0.7268], ["Zr", 0.9051, 0.9271, 0.7391], ["O", 0.5003, 0.5519, 0.763], ["O", 0.6957, 0.4944, 0.9172], ["Zr", 0.8272, 0.9992, 0.6691], ["O", 0.3473, 0.6773, 0.7461], ["Zr", 0.4836, 0.1143, 0.8671], ["O", 0.4993, 0.125, 0.9123], ["O", 0.0598, 0.5636, 0.8449], ["O", 0.6969, 0.8608, 0.6434], ["Zr", 0.1149, 0.2536, 0.8842], ["O", 0.303, 0.351, 0.9065], ["O", 0.367, 0.6742, 0.854], ["O", 0.1743, 0.0323, 0.6966], ["O", 0.1819, 0.3431, 0.9603], ["O", 0.8335, 0.657, 0.9603], ["O", 0.1903, 0.3522, 0.644], ["O", 0.5803, 0.5852, 0.8841], ["O", 0.7685, 0.6524, 0.812], ["Zr", 0.1955, 0.1875, 0.6716], ["O", 0.9119, 0.7592, 0.7531], ["Zr", 0.6372, 0.6389, 0.929], ["O", 0.6733, 0.4622, 0.7579], ["Ga", 0.1727, 0.9619, 0.8482], ["O", 0.3701, 0.223, 0.7408], ["O", 0.9834, 0.5887, 0.9133], ["Zr", 0.3682, 0.551, 0.6745], ["O", 0.1345, 0.0002, 0.755], ["O", 0.6491, 0.8204, 0.9597], ["O", 0.3167, 0.8097, 0.9198], ["O", 0.2846, 0.9652, 0.8803], ["O", 0.8673, 0.1759, 0.6445], ["Ga", 0.8102, 0.9862, 0.94], ["Ga", 0.0278, 0.3494, 0.6607], ["O", 0.3487, 0.0946, 0.8321], ["Zr", 0.0357, 0.8198, 0.6775], ["O", 0.6654, 0.994, 0.9169], ["Ga", 0.3343, 0.829, 0.6613], ["O", 0.6791, 0.9806, 0.6979], ["O", 0.3239, 0.1635, 0.9569], ["O", 0.9909, 0.6703, 0.7063], ["O", 0.1597, 0.4801, 0.6935], ["O", 0.9539, 0.2736, 0.8676], ["O", 0.5029, 0.3037, 0.8658], ["O", 0.245, 0.3952, 0.853], ["O", 0.4764, 0.002, 0.6451], ["O", 0.8061, 0.1348, 0.9602], ["Ga", 0.4876, 0.8335, 0.9399], ["O", 0.2254, 0.3719, 0.7448], ["Zr", 0.8771, 0.5595, 0.746], ["Zr", 0.0225, 0.316, 0.7268], ["O", 0.3389, 0.6764, 0.6423], ["O", 0.6989, 0.3236, 0.9605], ["O", 0.5098, 0.6169, 0.7067]]}, "definitions": "The barrier for holes is the channel's valence edge less the insulator's, and that for electrons is the insulator's conduction edge less the channel's. By our own rule, the glass's valence edge passes over one filled level for every 20 anions, which in oxides usually puts it 0.2 to 0.7 eV under the highest, and with nitrogen can put it further. Its conduction edge passes over up to as many empty levels that are spread over fewer than ten atoms.", "run_times": ["r²SCAN and HSE06 on the channel's crystal (4 atoms): 11 s on 16 vCPUs (Intel Xeon).", "melt, quench and vibrations of the glass with PET-MAD, 6 runs (110 atoms): 1,661 to 1,994 s each on 4 vCPUs (AMD EPYC).", "r²SCAN relaxation of the glass in the DFT code, 6 runs (110 atoms): 145 to 671 s each on 16 vCPUs (AMD EPYC, Intel Xeon).", "levels of the glass in the DFT code, once with HSE06 and twice with dielectric-dependent PBE0, 6 runs (110 atoms): 253 to 833 s each on 16 vCPUs (AMD EPYC, Intel Xeon).", "melt and quench of the insulator on the channel with PET-MAD, 10 runs (287 atoms): 957 to 2,162 s each on 16 vCPUs (AMD EPYC).", "r²SCAN relaxation of the stack in the DFT code, 10 runs (377 atoms): 324 to 609 s each on 16 vCPUs (AMD EPYC, Intel Xeon)."]}